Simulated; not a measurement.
{"formula": "Sr6HoSc(BO3)6", "space_group": "R-3", "property": "dielectric response", "method": {"name": "r²SCAN perturbation theory, at 0 K", "program": "our DFT code", "known_error": "In our tests against measurements, in r²SCAN, electronic permittivities under 5, in transition metals' compounds, were typically 10% off (4 crystals), and static ones under 20 were 4% off (85, mostly measured at room temperature); in oxides with 4f in the core, three electronic ones were within 7% and four static ones under 30 were 1 to 22% off."}, "notes": ["The indices and the reflectance, at normal incidence, hold well below the gap and above the vibrations, and the polarisability is by Clausius and Mossotti's relation. A single permittivity is a mean over directions, and the single index and the reflectance follow from the mean electronic permittivity. The principal indices are listed lowest first, and the birefringence is their spread.", "Tensors have x along a and y in the plane of a and b, and a Born tensor is that of the atom at its site's listed position, with a row for each direction of the field. An element's sites are numbered in the structure's order.", "The listed frequencies are harmonic, at Γ and transverse, with each degenerate set given once. Stability away from Γ wasn't calculated.", "The remaining notes are on the crystal's structure and ground state.", "Ho is calculated as trivalent, with its 4f electrons held in the core, so their moment and levels are left out. Its PAW file is pslibrary's, regenerated with an added f projector that was set by agreement with VASP.", "The gap in r²SCAN is usually too narrow, but the 4f levels that are left out, above all Pr's and Tb's, can really lie inside a wide gap, and make the real one narrower still."], "structure": {"cell": {"a": 12.239, "c": 9.258}, "sites": [["Sr", "18f", 0.0425, 0.4698, 0.3092], ["Ho", "3a", 0, 0, 0], ["Sc", "3b", 0, 0, 0.5], ["B", "18f", 0.0574, 0.1965, 0.2379], ["O", "18f", 0.003, 0.2631, 0.1893], ["O", "18f", 0.0375, 0.8744, 0.1462], ["O", "18f", 0.0499, 0.164, 0.3825]], "relaxed_in": "r²SCAN", "starting_structure": "a calculated one from the Open Quantum Materials Database"}, "values": {"static_permittivity": 11.1, "electronic_permittivity": 3.09, "ionic_permittivity": 8.0, "refractive_index": 1.76, "principal_refractive_indices": [1.747, 1.747, 1.776], "birefringence": 0.029, "reflectance_below_the_gap": 0.075, "electronic_polarisability_Å3_per_formula_unit": 39.2, "static_permittivity_tensor": [[11.1, 0, 0], [0, 11.1, 0], [0, 0, 11.1]], "electronic_permittivity_tensor": [[3.05, 0, 0], [0, 3.05, 0], [0, 0, 3.15]], "born_charges_e": [{"site": "Sr", "mean": 2.5, "tensor": [[2.58, 0.2, 0.05], [0.18, 2.55, 0.05], [0.1, -0.05, 2.38]]}, {"site": "Ho", "mean": 3.77, "tensor": [[3.51, -0.22, 0], [0.22, 3.51, 0], [0, 0, 4.27]]}, {"site": "Sc", "mean": 3.81, "tensor": [[3.77, -0.04, 0], [0.04, 3.77, 0], [0, 0, 3.9]]}, {"site": "B", "mean": 2.07, "tensor": [[2.14, -0.83, -0.09], [-0.97, 1.32, -0.51], [-0.25, -0.38, 2.75]]}, {"site": "O1", "mean": -1.88, "tensor": [[-2.11, 0.42, -0.26], [0.59, -1.84, 0.27], [-0.26, 0.21, -1.69]]}, {"site": "O2", "mean": -1.95, "tensor": [[-2.0, 0, -0.39], [-0.08, -1.72, -0.1], [-0.51, -0.07, -2.13]]}, {"site": "O3", "mean": -2.0, "tensor": [[-1.55, 0.19, -0.18], [0.18, -1.8, 0.59], [-0.17, 0.7, -2.67]]}], "infrared_active_frequencies_cm-1": [94, 96, 104, 111, 142, 142, 162, 165, 186, 208, 208, 228, 233, 243, 268, 281, 323, 341, 353, 371, 581, 581, 597, 614, 749, 755, 931, 936, 1195, 1222, 1298, 1316], "permittivity_that_each_adds": [0.37, 0.01, 0.48, 0.18, 0.33, 1.27, 0.28, 0.4, 1.15, 0.91, 0.32, 0.09, 0.11, 0.37, 0.04, 0.1, 0.19, 0.45, 0.03, 0.35, 0.0, 0.01, 0.0, 0.02, 0.1, 0.01, 0.0, 0.01, 0.22, 0.05, 0.15, 0.01], "other_optical_frequencies_cm-1": [88, 102, 108, 133, 138, 153, 162, 187, 188, 200, 228, 236, 263, 276, 295, 347, 347, 429, 580, 589, 606, 610, 766, 771, 937, 947, 1200, 1292, 1302, 1320], "highest_polar_longitudinal_frequency_cm-1": 1355}, "ground_state": {"method": "r²SCAN", "program": "our DFT code", "energy_above_hull_meV_per_atom": 0, "magnetic_order_without_4f_moments": "none"}, "notes_on_the_results": {"notes": ["Of the 8.00 that the ions add to the mean permittivity, 1.27 comes from the vibration at 142 cm⁻¹ (kinetic energy 36% Sr, 30% O and 24% Ho), 1.15 from that at 186 cm⁻¹ (70% O, 16% Sr and 10% B) and 0.91 from that at 208 cm⁻¹ (63% O and 28% Sr). The lowest vibration that adds 0.1 or more is at 94 cm⁻¹ (54% Sr, 34% Ho and 10% O), and adds 0.37. The polar vibrations' mean frequency, weighted by what each adds and taken over inverse squares, is 166 cm⁻¹.", "The lowest optical vibration's kinetic energy is 75% Sr and 23% O, and the highest one's 71% B and 29% O.", "The structure's symmetry forbids piezoelectricity."]}, "run_times": {"this_property": ["Our DFT code, r²SCAN DFPT Γ-point phonons, permittivity and Born charges with their ground state (32 atoms, 3×3×3 k-mesh): 9.7 min on 16 vCPUs (AMD EPYC)."]}}